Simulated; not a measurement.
{"formula": "MnRu5Ga4", "space_group": "P4/mmm", "property": "electric field gradients and quadrupole couplings", "method": {"name": "r²SCAN", "program": "dft", "known_error": "In our tests on 74 crystals, none a known magnet or with a U, 83 quadrupole couplings lay typically 10% from the measured ones, but small ones can be far off, and in four salts with nearly degenerate d orbitals Fe's Mössbauer splittings were mostly 1.6 to 3 times too large."}, "notes": ["The gradients are those of the magnetic state, whose order, uneven filling of the orbitals or slight distortion can give a site a gradient or an asymmetry that the structure's symmetry forbids. An NQR line leaves out the hyperfine field of that order, which would split it.", "The remaining notes are on the crystal's structure and ground state.", "r²SCAN can give a metal moments that are too large, or that the real one lacks, and can choose the wrong order."], "caution": "Some of these results are doubtful; see the notes after them.", "values": {"sites": null}, "structure": {"cell": {"a": 2.998, "c": 14.951}, "sites": [["Mn", "1a", 0, 0, 0], ["Ru", "1d", 0.5, 0.5, 0.5], ["Ru", "2h", 0.5, 0.5, 0.0986], ["Ru", "2h", 0.5, 0.5, 0.2983], ["Ga", "2g", 0, 0, 0.2004], ["Ga", "2g", 0, 0, 0.3997]], "relaxed_in": "r²SCAN", "starting_structure": "a calculated one from the Alexandria database"}, "ground_state": {"method": "r²SCAN", "program": "dft", "energy_above_hull_meV_per_atom": 30, "magnetic_order": "antiferromagnetic", "kind_of_order_is_decided_in_this_method": false}, "notes_on_the_results": {"notes": ["The gradients are for atoms at rest. Vzz is the tensor's principal value of largest size, in 10²¹ V/m², and η its asymmetry. C_Q is the size of eQVzz/h, for ⁶⁹Ga, which has spin 3/2 and Q = +171 mb (Stone, IAEA, INDC(NDS)-0833, 2021). A site's number counts its element's sites in the structure's order. None is given as a value, since a gradient at Ga didn't settle.", "At Ga1, Vzz = −1.00 along c and η = 0, so ⁶⁹Ga has C_Q = 4.14 MHz and its NQR line at 2.07 MHz.", "The gradient at Ga2 didn't settle, since its Vzz of about −0.11 changes by 0.06 on a coarser mesh of k-points.", "By Löwdin's projections, Ga1's p orbital along the axis of Vzz holds 0.80 electrons, and the two across it 0.73 each on average. These counts move charge from anions to cations, so they compare only between sites with like neighbours, and to about 0.03 electron. In our tests an imbalance of under 0.2 electron followed the gradient poorly.", "Vzz at other sites: Mn +1.27, Ru1 −0.37, Ru2 −2.29, Ru3 +0.30. Vzz at Ru1 and Ru3 is unsure, since it changes much with the k-points.", "At another element's site that isn't called unsure, a coarser mesh of k-points may change the gradient by up to a quarter, or by 0.04 × 10²¹ V/m² where it is small.", "The remaining notes are on the crystal's structure and ground state.", "The magnetic order is undecided, since the lowest states are too close to rank with confidence."]}, "run_times": {"this_property": ["r²SCAN single point with electric field gradients, 2 runs (20 atoms, spin-polarised): 81 s (324 k-points) and 2.2 min (900 k-points) on 16 vCPUs (AMD EPYC).", "r²SCAN single point (20 atoms, 576 k-points, spin-polarised): 1.9 min on 16 vCPUs (AMD EPYC).", "Together these used 87 vCPU-minutes."]}}